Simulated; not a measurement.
{"formula": "Ge2SiAs3", "space_group": "C2/m", "property": "point defect", "of": {"defect": "N on As's site", "site": ["As", "4i", 0.3406, 0, 0.3256]}, "method": {"name": "HSE06 supercell at one k-point, with the atoms held where r²SCAN+rVV10 left them after a search in PBEsol, and corrected for its size", "program": "VASP 6.6.1, with our DFT code for the band gap and the permittivities, and pydefect 0.10.1 for the correction"}, "notes": ["Charges from +2 to −2 were calculated, in a supercell of 48 atoms whose images lie 9.8 Å apart. There, at one mean-value k-point, away from Γ, VASP relaxed 18 defect structures with PBEsol, and then, with r²SCAN+rVV10, the best at each charge that the defect held. A relaxation stops, often at its first step in the second functional, once it is predicted to gain under 4 meV more in the first or 8 meV in the second, and that gain is counted. One that runs out of steps may have up to 50 meV left. The size correction (after Kumagai and Oba) uses a static permittivity of 10.0 to 13.4 by axis. Of three sites it is on the one that is lowest at a charge of 0, by 0.01 and 0.68 eV in PBEsol. Its other charges were started only there, and on another site its levels may differ.", "VASP then ran HSE06 on one of the defect's structures and on the perfect cell, with the atoms held. Those are the states that were stable in r²SCAN or might become so, and the hybrid hasn't tested any other charge. The valence-band top is the perfect cell's highest level, moved by r²SCAN's step from its k-point to the true top, and the gap of 1.1 eV is HSE06's by our DFT code.", "An electron that might trap itself beside it wasn't sought. Only the nearest neighbours are listed, so longer bonds may be left out."], "caution": "The crystal's structure or ground state is in some doubt; see the notes after the results.", "values": {"host_band_gap_eV": 1.1, "stable_charges": [0], "transition_levels": []}, "structure": {"cell": {"a": 16.115, "b": 3.741, "c": 9.607, "beta": 104.11}, "sites": [["Ge", "4i", 0.0685, 0, 0.0895], ["Ge", "4i", 0.2598, 0, 0.7049], ["Si", "4i", 0.371, 0, 0.5799], ["As", "4i", 0.0385, 0, 0.3313], ["As", "4i", 0.3406, 0, 0.3256], ["As", "4i", 0.3428, 0, 0.9547]], "relaxed_in": "r²SCAN+rVV10", "starting_structure": "a calculated one, made by putting other elements into a structure from the Materials Project or the Crystallography Open Database and relaxing it with the learned potential PET-OMat"}, "ground_state": {"method": "r²SCAN+rVV10", "program": "our DFT code", "energy_above_hull_meV_per_atom": 4, "magnetic_order": "none"}, "notes_on_the_results": {"notes": ["The defect is neutral at every Fermi level, with no level found in the gap. No positive state was found to be stable in the gap. No negative state was found to be stable in the gap.", "Counting from the valence-band top, the study from r²SCAN+rVV10's energies, in the same gap, has no level in the gap.", "At a charge of 0, it has 1 Si at 1.76 Å and 2 Ge at 1.95 Å, where As had 1 Si at 2.37 Å and 2 Ge at 2.44 Å, and lies 1.0 Å off the site.", "The remaining notes are on the crystal's structure and ground state.", "At its size, the gap in r²SCAN+rVV10 is typically 20 to 40% too narrow, by our tests, and can be under half the real one."], "on_the_method": {"known_error": "This sort of defect wasn't checked systematically, but donors' levels deeper than 0.1 eV were 0.3 eV from measured ones on average, and anion vacancies' 0.5 eV."}}, "run_times": {"this_property": ["Our DFT code, r²SCAN single point, 2 runs (12 atoms): 9 s (36 k-points) and 20 s (144 k-points) on 4 vCPUs (AMD EPYC).", "Our DFT code, r²SCAN single point with band energies (12 atoms, 96 k-points, bands at 140 k-points): 13 s on 16 vCPUs (AMD EPYC).", "Our DFT code, r²SCAN single point with band energies, 2 runs (12 atoms, 96 k-points): 17 s (bands at 14 k-points) and 18 s (bands at 15 k-points) on 4 vCPUs (AMD EPYC).", "Our DFT code, HSE06 single point with band energies (12 atoms, 60 k-points, bands at 6 k-points): 4.5 min on 16 vCPUs (Intel Xeon).", "Our DFT code, r²SCAN single point with band energies (12 atoms, 81 k-points, bands at 4 k-points): 16 s on 4 vCPUs (Intel Xeon).", "Our DFT code, r²SCAN DFPT Γ-point phonons, permittivity and Born charges with their ground state (12 atoms, 96 k-points, 432-point k-mesh for the density and further k-points of its own for the field's response): 5.2 min on 16 vCPUs (Intel Xeon).", "pydefect, finite-size charge corrections, 14 runs: 2 s each on 4 vCPUs, summing to 28 s.", "Its runs, timed or not, include those on the perfect crystal, and the semilocal search for the defect's structures."]}}